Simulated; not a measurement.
{"formula": "ZrNiSb", "space_group": "F-43m", "property": "orbital make-up of the electronic states", "method": {"name": "r²SCAN, with Löwdin's projections of the states", "program": "our DFT code", "known_error": "In our tests on 61 crystals, our DFT code and VASP agreed within 0.05 eV on a centre and 1 point on a share nine times in ten, but another choice of orbitals often changes a share by 10 to 60% of itself, and typically moves a centre by 0.1 eV, or by 0.3 for an early metal's d and 0.7 for a metal's p."}, "notes": ["Our DFT code projects the states on free atoms' orbitals, made orthogonal by Löwdin's method, and our own script averages over energy, so counts and shares are approximate.", "A shell's centre is the mean energy of the middle 80% of its filled states, over all its element's atoms, and its marks are the means around their 10% and 90% points. Its count includes its share of the bonds, so a formally empty shell has one too.", "Energies are from the Fermi level, and states are counted down to −12 eV, or −17 for Zr 4d, Sb 5s and Sb 5p. A shell may have gaps between its marks, so its centre is a mean and needn't be a level. Weight in a distant band can pull a mark far out, and the centre too.", "Densities of states are of both spins, and are converged to about 5%, except beside narrow peaks and in dips. Those at the Fermi level are averaged over about 0.1 eV, so beside a steep edge they take in its tail.", "The rest of the states lies in shells that aren't named, such as most elements' outer s, or in no orbital, as between the atoms. Most metals' empty p shells aren't projected on, so their neighbours' counts and shares take in part of that weight.", "These states are calculated without spin–orbit coupling, which would split Sb 5p."], "structure": {"cell": {"a": 6.114}, "sites": [["Zr", "4a", 0, 0, 0], ["Ni", "4c", 0.25, 0.25, 0.25], ["Sb", "4b", 0.5, 0.5, 0.5]], "relaxed_in": "r²SCAN", "starting_structure": "a calculated one from the Open Quantum Materials Database"}, "values": {"filled_shells": {"Zr 4d": {"electrons_per_atom": 3.2, "centre_eV": -3.37, "lower_mark_eV": -7.1, "upper_mark_eV": -0.7}, "Ni 3d": {"electrons_per_atom": 8.9, "centre_eV": -3.15, "lower_mark_eV": -4.5, "upper_mark_eV": -2.2}, "Sb 5s": {"electrons_per_atom": 1.5, "centre_eV": -11.29, "lower_mark_eV": -11.9, "upper_mark_eV": -9.0}, "Sb 5p": {"electrons_per_atom": 3.7, "centre_eV": -4.7, "lower_mark_eV": -6.5, "upper_mark_eV": -2.3}}, "states_at_the_fermi_level_per_eV_per_atom": 0.55, "mean_states_per_eV_per_atom_in_ranges_from_the_fermi_level": {"−1.5 to 0 eV": 0.22, "−0.3 to 0 eV": 0.51, "0 to 0.3 eV": 0.58, "0 to 1.5 eV": 1.07}, "shares_at_the_fermi_level_percent": {"Zr 4d": 56, "Ni 3d": 27, "Sb 5p": 11, "Sb 5s": 1, "the rest": 6}, "states_at_the_fermi_level_per_eV_per_atom_of_its_element": {"Zr 4d": 0.92, "Ni 3d": 0.44, "Sb 5s": 0.013, "Sb 5p": 0.18}}, "ground_state": {"method": "r²SCAN", "program": "our DFT code", "energy_above_hull_meV_per_atom": 37, "magnetic_order": "none"}, "notes_on_the_results": {"notes": ["Within 1.5 eV of the Fermi level the density of states, per eV and atom and averaged over about 0.1 eV, is highest (1.63) at +1.30 eV. Unaveraged, it is under 0.002, as in a gap or a very light band, from about −1.78 to −0.98 eV."]}, "run_times": {"this_property": ["Our DFT code, r²SCAN single point with density of states (3 atoms, 10×10×10 k-mesh, 19×19×19 k-mesh for the density of states): 23 s on 4 vCPUs (Intel Xeon)."]}}